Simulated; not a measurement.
{"formula": "SrLa2O4", "space_group": "Fd-3m", "property": "surface energy and band edges", "of": {"face": "(1 0 0)", "terminations": ["half a plane of Sr, with 2 O at 1.15 Å beneath it as cut", "half a plane of Sr, with 2 O at 1.15 Å beneath it as cut"]}, "method": {"name": "r²SCAN on a slab, with HSE06 for the band edges that are marked so", "program": "dft", "known_error": "In our tests on ten faces, ionisation energies were on average 0.4 eV off in HSE06 and 0.8 in r²SCAN, and up to 1.1 and 1.7 too low (MgO), and seven faces' affinities 0.3 and 0.4 eV off on average, and up to 0.9 and 1.2; the surface energy is untested."}, "notes": ["The band edges are the crystal's own, and leave out the face's states in the gap, which either side may hold.", "The cut leaves half of one plane on each side, and a face that ends in a whole plane can have very different values.", "The cut breaks 7.5 La–O (2.44 Å) and 3.8 Sr–O (2.48 Å) bonds per nm², for the two new faces together.", "The slab's two sides end in the same planes, but their atoms may lie differently, so its energy and stress are their means, and any pair of numbers has one for each.", "The slab is bare and stoichiometric. A learned potential (PET-OMat) chose its cut and starting positions, from which r²SCAN relaxed it, with its middle held. A reconstruction may have been missed.", "The remaining notes are on the crystal's structure and ground state.", "The gap in r²SCAN is typically 20 to 30% too narrow, by our tests."], "caution": "Some of these results are doubtful; see the notes after them.", "structure": {"origin_choice": 2, "cell": {"a": 10.322}, "sites": [["Sr", "8a", 0.125, 0.125, 0.125], ["La", "16d", 0.5, 0.5, 0.5], ["O", "32e", 0.264, 0.264, 0.264]], "relaxed_in": "r²SCAN", "starting_structure": "a calculated one from the Materials Project", "slab": {"atoms": 84, "thickness_A": 15.5, "surface_cell": {"a": 7.3, "b": 14.6, "gamma": 90.0}}}, "values": {"mean_surface_energy_J_per_m2": 0.8, "ionisation_energy_eV": [4.74, 4.58], "electron_affinity_eV": [0.49, 0.32], "ionisation_energy_hse06_eV": [5.38, 5.22], "electron_affinity_hse06_eV": [0.24, 0.07], "filled_surface_states_above_valence_top_eV": 0.5, "empty_surface_states_below_conduction_bottom_eV": 0.52, "mean_tensile_surface_stress_averaged_over_directions_N_per_m": 0.1, "outer_atoms_move_out_from_slab_middle_A": [{"Sr": -1.02}, {"Sr": -0.95}]}, "ground_state": {"method": "r²SCAN", "program": "dft", "energy_above_hull_meV_per_atom": 72, "magnetic_order": "none"}, "notes_on_the_results": {"notes": ["Relaxing forms new Sr–O bonds of 2.72 Å in place of severed ones.", "It moves Sr atoms by up to 1.7 Å, so the values are of a face that has rearranged, and may no longer end as it was cut.", "The remaining notes are on the crystal's structure and ground state.", "Another structure of this formula, one from the Materials Project in space group Pnma, lies 30 meV per atom below the crystal."]}, "run_times": {"this_property": ["The learned potential PET-OMat, first guess at the structure, which DFT may not use (14 atoms): 15 s on 4 vCPUs (AMD EPYC).", "The learned potential PET-OMat, screening and relaxations of candidate slabs, 3 runs (at most 128 atoms): from 2.1 min (1 face) to 5.6 min (7 faces) on 16 vCPUs, summing to 10 min.", "r²SCAN single point, 11 runs (cell with vacuum): from 19 s (56 atoms, 2 k-points) to 23 min (70 atoms, 48 k-points) on 16 vCPUs, summing to 50 min.", "r²SCAN single point, 5 runs: from 8 s (14 atoms, 42 k-points) to 3.0 min (14 atoms, 864 k-points) on 4 vCPUs (AMD EPYC), summing to 5.4 min.", "r²SCAN relaxation in a fixed cell, 6 runs (cell with vacuum): from 7.6 min (56 atoms, 6 k-points, 8 steps) to 32 min (140 atoms, 4 k-points, 9 steps) on 16 vCPUs (AMD EPYC), summing to 91 min.", "r²SCAN single point with band energies, 3 runs (cell with vacuum): from 6.1 min (84 atoms, 6 k-points, bands at 14 k-points) to 17 min (140 atoms, 4 k-points, bands at 12 k-points) on 16 vCPUs (AMD EPYC), summing to 33 min.", "r²SCAN single point with band energies (14 atoms, 3×3×3 k-mesh, bands at 1 k-point): 4 s on 4 vCPUs (AMD EPYC).", "HSE06 single point with band energies (14 atoms, 3×3×3 k-mesh, bands at 2 k-points): 23 s on 16 vCPUs (AMD EPYC).", "HSE06 single point (56 atoms, 2 k-points, cell with vacuum): 7.8 min on 16 vCPUs (AMD EPYC).", "HSE06 single point (84 atoms, 2 k-points, cell with vacuum): 22 min on 32 vCPUs (AMD EPYC).", "Together these used 63 vCPU-hours.", "These runs were for 4 cuts of its faces together."]}}